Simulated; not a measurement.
{"subject": "A step of wet etching: the Si–C bond of SiF₃–CH₂F, attacked in water by water, with 3 further water molecules", "context": "The cluster is a free molecule that stands for one site of a low-k film, as made or after a plasma, with no lattice to hold it. The etchant is met in rinses and every aqueous bath. Clusters and etchants are crossed systematically, so this needn't be a workable etch, and one step's rate isn't a film's etch rate.", "cluster_smiles": "F[Si:1](F)(F)[CH2:2]F", "etchant_smiles": "[OH2:3]", "numbered_atoms": "1 is the centre, 2 leaves it, and 3 or an atom like it attacks. Protons on N, O, S and halogens are free to move, so the names are of the starting forms.", "total_charge": 0, "method": {"search": "A learned potential (OrbMol-v2), with a correction for the solvent that we fitted to DFT, searched at random for the complexes, intermediates and saddles, with protons passing directly or by way of the other molecules. It kept only paths on which the named etchant breaks the named bond, though a water may bind the centre too, and which leave the cluster's other bonds whole. So an attack by another of the molecules, on another bond or on a capping group may be faster. Most of that search ran on a quicker network that we taught to copy the potential, which then refined the lowest. All structures are closed shells, so no path by way of radicals, or of the solid's own electrons and holes, was searched.", "structures_and_vibrations": "B3LYP-D4 in PySCF, in a C-PCM continuum of water with SMD's radii (but at least 2 Å for metals), then converged the lowest candidates, followed each saddle downhill to both its ends by relaxations in short steps, and gave the vibrations, by differences of its forces. Its basis is def2-SVP on H to F, and def2-TZVP on heavier atoms without the main groups' f functions, with diffuse functions on N, chalcogens and halogens. Every structure, vibration and energy here is from DFT or beyond. ", "energies": "Final energies are single points by PySCF, in the def2-TZVPD basis with density fitting, in SMD's continuum of water at 25 °C, with SMD18's radii for Br and I and at least 2 Å for each metal. Elements past Kr have def2's scalar-relativistic core potentials, and there is no other relativity, no spin–orbit coupling and no counterpoise correction. The second continuum is C-PCM, with 1.2 times the van der Waals radii (1.32 Å for H, and at least 2.4 Å for metals) and no surface tensions. The values in a vacuum are on the same structures. There most ions with two or more negative charges don't bind their last electrons, which only the basis holds in. CCSD(T) is a composite estimate of its basis limit in a vacuum, with ωB97M-V's solvation energy added: Hartree–Fock in quadruple zeta, MP2's correlation extrapolated from triple and quadruple zeta (both by PySCF), and Psi4's DLPNO-CCSD(T) less its local MP2 in triple zeta, with its normal cut-offs, but for a tight one on pairs and looser ones on triples. The bases are jun-cc-pV(n+d)Z for H, B to F and Al to Cl, cc-pwCVnZ for the d block, and aug-cc-pwCVnZ less its highest diffuse shell for the heavier p block, with core potentials from Cu on. The d block's outer cores and the heavier p block's d shells are correlated, and other cores are frozen. On 14 small reactions of ours, the local approximation was 0.014 eV (0.6% of their mean size) from canonical CCSD(T) on average, and at most 0.04 eV (3%), and bound every complex a little too weakly.", "charges_and_bond_orders": "Charges, Wiberg's bond orders (both in intrinsic atomic orbitals) and frontier levels are ωB97M-V's in SMD. Atoms are numbered by their lines in that point's own structure, and angles are in degrees.", "free_energies": "A free energy adds to each method's energy the zero-point and thermal terms of a rigid rotor and harmonic oscillator, with Grimme's free-rotor entropy for soft modes, at 1 mol/L. Each state is the lowest arrangement that was found for it, with no symmetry number or entropy of conformers, so values are for one bond. Changes of conformer and of hydrogen bonds, the moves of protons away from an intermediate's centre or within the reactants' and products' complexes, and a metal's uptake of water are all taken to be fast.", "barriers_and_rates": "The barrier is the largest rise in free energy along the path, from the separate reactants, their complex, or any intermediate that is reached before that rise's top. B3LYP-D4, with estimated thermal terms, judges which minima off the path are so reached. But where such a minimum seemed deep enough to raise the barrier, and its way in lay within about 30 kJ/mol of that top, ωB97M-V at 25 °C settles it for all methods. Every method's barrier is along the path that is lowest by ωB97M-V, which needn't be its own lowest. Rates are Eyring's, with no tunnelling or recrossing. The continuum is that of pure water at 25 °C at every temperature, which is a rough stand-in for a hot or concentrated bath, and its own entropy is counted in the energy. Bringing molecules together costs a gas's entropy here, so a barrier from the separate reactants probably grows too fast with temperature, by roughly 15 kJ/mol in 100 K, and these rates give no reliable activation energy."}, "known_errors": "These calculations missed their check against measurements, in every method. On 31 measured rates of molecules in water, ωB97M-V's barriers are 13 kJ/mol (17%) off on average, which is over a hundredfold in rate. It orders 49 of 53 clearly different pairs of molecules' rates rightly, but its differences are about as far off as the measured ones are large. Against 19 etch rates of Si, Ge and their compounds, each taken as one site's barrier, it's 27 kJ/mol (30%) off, and orders only 16 of 21 clear pairs rightly, so it doesn't predict selectivities. Its 22 activation energies are 30 kJ/mol (51%) too low on average. No molecule tested an oxidation, fluoride's attack on Si, or any bond of Si or Ge but Si–O, and nothing tested HfO₂, ZrO₂, a low-k film or any III–V compound but AlN. In our own tests, three new searches in place of the one, with an earlier and less thorough way of following them up, moved 102 barriers by 4 kJ/mol (6%) on average, 13 of them by over 10, and by at most 26. Converging and vibrating the structures again in a triple-zeta basis on every atom moved 21 smaller cases' barriers by 1.2 kJ/mol (1.4%) on average, and by at most 4. The forces leave out the grid's response. Adding it, on a finer grid, moved 34 structures' free energies by 0.3 kJ/mol on average (0.4% of a typical barrier), and by at most 3.", "separate_reactants": {"about": "The zero of every level is the cluster alone at 1 mol/L, and the etchant together with its waters at 13.8 mol/L, which is pure water's 55.3 shared among such clusters, each in the continuum.", "cluster": {"centre": "Si3", "centre's_charge": 2.04, "centre's_neighbours": [{"atoms": "Si3–C2", "group": "CH₂(F), which leaves", "length_ang": 1.857, "bond_order": 0.8, "charge": -0.39}, {"atoms": "Si3–F4", "group": "F", "length_ang": 1.59, "bond_order": 0.67, "charge": -0.57, "hydrogen_bonds_accepted": 0, "angle_from_the_leaving_atom": 112}, {"atoms": "Si3–F5", "group": "F", "length_ang": 1.589, "bond_order": 0.66, "charge": -0.57, "hydrogen_bonds_accepted": 0, "angle_from_the_leaving_atom": 111}, {"atoms": "Si3–F6", "group": "F", "length_ang": 1.59, "bond_order": 0.67, "charge": -0.57, "hydrogen_bonds_accepted": 0, "angle_from_the_leaving_atom": 112}], "highest_filled_eV": -11.935, "lowest_empty_eV": 0.818}, "etchant_with_its_waters": {"molecules": "4 H₂O", "highest_filled_eV": -11.552}}, "mechanism": "associative: the centre takes a new group, and the bond breaks afterwards", "lowest_path_found": [{"point": "the reactants' complex", "molecules": "SiCH₂F₄ + 4 H₂O", "free_energy_at_25_C_kJ_per_mol": {"ωB97M-V": 25.3, "PBE0-D3(BJ)": 32.3, "r²SCAN-D4": 26.5, "LC-ωPBE-D3(BJ)": 29.9, "CCSD(T)": 28.2, "ωB97M-V in C-PCM": 35.3}, "energy_without_thermal_terms_by_ωB97M-V_kJ_per_mol": -19.1, "centre": "Si2", "centre's_charge": 1.97, "centre's_neighbours": [{"atoms": "Si2–C5", "group": "CH₂(F), which leaves", "length_ang": 1.869, "bond_order": 0.79, "charge": -0.38}, {"atoms": "Si2–F1", "group": "F", "length_ang": 1.595, "bond_order": 0.65, "charge": -0.57, "hydrogen_bonds_accepted": 0, "angle_from_the_leaving_atom": 118}, {"atoms": "Si2–F3", "group": "F", "length_ang": 1.597, "bond_order": 0.66, "charge": -0.57, "hydrogen_bonds_accepted": 0, "angle_from_the_leaving_atom": 117}, {"atoms": "Si2–F4", "group": "F", "length_ang": 1.608, "bond_order": 0.63, "charge": -0.58, "hydrogen_bonds_accepted": 0, "angle_from_the_leaving_atom": 106}]}, {"point": "saddle 1", "what": "Between the two ends of its descents, Si2–O10 forms and H19 moves from O10 to O9.", "unstable_mode_per_cm": "86i", "that_mode_mostly_changes": ["Si2–O10"], "free_energy_at_25_C_kJ_per_mol": {"ωB97M-V": 36.9, "PBE0-D3(BJ)": 42.4, "r²SCAN-D4": 36.9, "LC-ωPBE-D3(BJ)": 41.4, "CCSD(T)": 40.0, "ωB97M-V in C-PCM": 39.0}, "energy_without_thermal_terms_by_ωB97M-V_kJ_per_mol": -0.8, "centre": "Si2", "centre's_charge": 1.99, "centre's_neighbours": [{"atoms": "Si2–C5", "group": "CH₂(F), which leaves", "length_ang": 1.869, "bond_order": 0.77, "charge": -0.38}, {"atoms": "Si2–F1", "group": "F", "length_ang": 1.594, "bond_order": 0.65, "charge": -0.57, "hydrogen_bonds_accepted": 0, "angle_from_the_leaving_atom": 103}, {"atoms": "Si2–F3", "group": "F", "length_ang": 1.595, "bond_order": 0.66, "charge": -0.57, "hydrogen_bonds_accepted": 0, "angle_from_the_leaving_atom": 106}, {"atoms": "Si2–F4", "group": "F", "length_ang": 1.6, "bond_order": 0.64, "charge": -0.56, "hydrogen_bonds_accepted": 1, "angle_from_the_leaving_atom": 105}, {"atoms": "Si2–O10", "group": "OH₂", "length_ang": 2.552, "bond_order": 0.15, "charge": -0.78, "hydrogen_bonds_accepted": 0, "angle_from_the_leaving_atom": 177}]}, {"point": "intermediate 1", "what": "an adduct", "molecules": "SiCH₃OF₄⁻ + H₃O⁺ + 2 H₂O", "free_energy_at_25_C_kJ_per_mol": {"ωB97M-V": 4.0, "PBE0-D3(BJ)": 4.1, "r²SCAN-D4": -4.6, "LC-ωPBE-D3(BJ)": 3.1, "CCSD(T)": 14.1, "ωB97M-V in C-PCM": 16.2}, "energy_without_thermal_terms_by_ωB97M-V_kJ_per_mol": -54.7, "centre": "Si2", "centre's_charge": 1.92, "centre's_neighbours": [{"atoms": "Si2–C5", "group": "CH₂(F), which leaves", "length_ang": 1.895, "bond_order": 0.72, "charge": -0.4}, {"atoms": "Si2–F1", "group": "F", "length_ang": 1.644, "bond_order": 0.6, "charge": -0.6, "hydrogen_bonds_accepted": 0, "angle_from_the_leaving_atom": 121}, {"atoms": "Si2–F3", "group": "F", "length_ang": 1.715, "bond_order": 0.48, "charge": -0.62, "hydrogen_bonds_accepted": 1, "angle_from_the_leaving_atom": 94}, {"atoms": "Si2–F4", "group": "F", "length_ang": 1.715, "bond_order": 0.49, "charge": -0.65, "hydrogen_bonds_accepted": 0, "angle_from_the_leaving_atom": 88}, {"atoms": "Si2–O8", "group": "OH", "length_ang": 1.689, "bond_order": 0.67, "charge": -0.86, "hydrogen_bonds_accepted": 1, "angle_from_the_leaving_atom": 121}]}, {"point": "saddle 2", "what": "Between the two ends of its descents, Si2–C5 breaks and H16 moves from O8 to C5.", "unstable_mode_per_cm": "1265i", "that_mode_mostly_changes": ["O8–H16", "C5–H16"], "free_energy_at_25_C_kJ_per_mol": {"ωB97M-V": 130.2, "PBE0-D3(BJ)": 125.4, "r²SCAN-D4": 108.6, "LC-ωPBE-D3(BJ)": 128.2, "CCSD(T)": 145.4, "ωB97M-V in C-PCM": 139.0}, "energy_without_thermal_terms_by_ωB97M-V_kJ_per_mol": 86.5, "centre": "Si2", "centre's_charge": 1.98, "centre's_neighbours": [{"atoms": "Si2–C5", "group": "CH₃(F), which leaves", "length_ang": 2.128, "bond_order": 0.37, "charge": -0.33}, {"atoms": "Si2–F1", "group": "F", "length_ang": 1.674, "bond_order": 0.53, "charge": -0.62, "hydrogen_bonds_accepted": 0, "angle_from_the_leaving_atom": 81}, {"atoms": "Si2–F3", "group": "F", "length_ang": 1.63, "bond_order": 0.61, "charge": -0.59, "hydrogen_bonds_accepted": 0, "angle_from_the_leaving_atom": 111}, {"atoms": "Si2–F4", "group": "F", "length_ang": 1.656, "bond_order": 0.55, "charge": -0.62, "hydrogen_bonds_accepted": 0, "angle_from_the_leaving_atom": 84}, {"atoms": "Si2–O7", "group": "OH", "length_ang": 1.635, "bond_order": 0.79, "charge": -0.92, "hydrogen_bonds_accepted": 0, "angle_from_the_leaving_atom": 132}], "other_changing_bonds": [{"atoms": "C5–H16", "length_ang": 1.351, "bond_order": 0.46}, {"atoms": "O8–H16", "length_ang": 1.304, "bond_order": 0.33}]}, {"point": "the products' complex", "molecules": "SiH₃O₂F₃ + CH₃F + 2 H₂O", "free_energy_at_25_C_kJ_per_mol": {"ωB97M-V": -97.4, "PBE0-D3(BJ)": -88.6, "r²SCAN-D4": -101.0, "LC-ωPBE-D3(BJ)": -94.9, "CCSD(T)": -96.5, "ωB97M-V in C-PCM": -92.5}, "energy_without_thermal_terms_by_ωB97M-V_kJ_per_mol": -146.2, "centre": "Si2", "centre's_charge": 2.03, "centre's_neighbours": [{"atoms": "Si2–C5", "group": "CH₃(F), which leaves", "length_ang": 4.134, "bond_order": 0, "charge": -0.1}, {"atoms": "Si2–F1", "group": "F", "length_ang": 1.666, "bond_order": 0.55, "charge": -0.63, "hydrogen_bonds_accepted": 0}, {"atoms": "Si2–F3", "group": "F", "length_ang": 1.624, "bond_order": 0.6, "charge": -0.6, "hydrogen_bonds_accepted": 0}, {"atoms": "Si2–F4", "group": "F", "length_ang": 1.628, "bond_order": 0.6, "charge": -0.6, "hydrogen_bonds_accepted": 0}, {"atoms": "Si2–O7", "group": "OH", "length_ang": 1.639, "bond_order": 0.76, "charge": -0.92, "hydrogen_bonds_accepted": 0}, {"atoms": "Si2–O8", "group": "OH₂", "length_ang": 1.895, "bond_order": 0.41, "charge": -0.72, "hydrogen_bonds_accepted": 0}], "imaginary_modes_counted_as_real_per_cm": ["33i"]}], "barrier": {"at_25_C_kJ_per_mol": {"ωB97M-V": 130.2, "PBE0-D3(BJ)": 125.4, "r²SCAN-D4": 113.2, "LC-ωPBE-D3(BJ)": 128.2, "CCSD(T)": 145.4, "ωB97M-V in C-PCM": 139.0}, "range_over_the_methods_kJ_per_mol": 32.2, "that_range_as_percent_of_ωB97M-V's_barrier": 25, "by_ωB97M-V_it_runs": "from the separate reactants to saddle 2", "its_parts_by_ωB97M-V_kJ_per_mol": {"energy_in_a_vacuum": 146.1, "the_continuum": -59.7, "zero_point_energy": -2.5, "thermal_enthalpy": -1.9, "minus_T_times_entropy": 48.2}, "the_same_rise_by_the_structures'_B3LYP-D4_kJ_per_mol": 136.8}, "rates": [{"celsius": 25, "barrier_by_ωB97M-V_kJ_per_mol": 130.2, "log10_of_the_rate_per_second_in_pure_water": {"ωB97M-V": -10.0, "PBE0-D3(BJ)": -9.2, "r²SCAN-D4": -7.0, "LC-ωPBE-D3(BJ)": -9.7, "CCSD(T)": -12.7, "ωB97M-V in C-PCM": -11.6}}, {"celsius": 80, "barrier_by_ωB97M-V_kJ_per_mol": 139.4, "log10_of_the_rate_per_second_in_pure_water": {"ωB97M-V": -7.8, "PBE0-D3(BJ)": -7.1, "r²SCAN-D4": -4.6, "LC-ωPBE-D3(BJ)": -7.5, "CCSD(T)": -10.0, "ωB97M-V in C-PCM": -9.1}}, {"celsius": 160, "barrier_by_ωB97M-V_kJ_per_mol": 152.9, "log10_of_the_rate_per_second_in_pure_water": {"ωB97M-V": -5.5, "PBE0-D3(BJ)": -4.9, "r²SCAN-D4": -2.9, "LC-ωPBE-D3(BJ)": -5.2, "CCSD(T)": -7.3, "ωB97M-V in C-PCM": -6.5}}], "another_path": {"mechanism": "associative: the centre takes a new group, and the bond breaks afterwards", "points": ["the reactants' complex", {"point": "held point 1", "what": "No lower saddle was found for this part, in which Si2–O10 forms. In its place this is the structure relaxed with Si2–O10 held apart, from which DFT falls to the bonded side when it's let go.", "force_left_on_that_bond_eV_per_ang": 0.03, "free_energy_at_25_C_kJ_per_mol": {"ωB97M-V": 21.7, "PBE0-D3(BJ)": 23.1, "r²SCAN-D4": 19.8, "LC-ωPBE-D3(BJ)": 23.5, "CCSD(T)": 24.3, "ωB97M-V in C-PCM": 27.0}, "energy_without_thermal_terms_by_ωB97M-V_kJ_per_mol": -18.8, "note": "By ωB97M-V, with the thermal terms, it lies under a neighbouring minimum, and so is no barrier from that side.", "centre": "Si2", "centre's_charge": 2.02, "centre's_neighbours": [{"atoms": "Si2–C5", "group": "CH₂(F), which leaves", "length_ang": 1.857, "bond_order": 0.8, "charge": -0.38}, {"atoms": "Si2–F1", "group": "F", "length_ang": 1.594, "bond_order": 0.66, "charge": -0.57, "hydrogen_bonds_accepted": 0, "angle_from_the_leaving_atom": 111}, {"atoms": "Si2–F3", "group": "F", "length_ang": 1.59, "bond_order": 0.67, "charge": -0.56, "hydrogen_bonds_accepted": 0, "angle_from_the_leaving_atom": 114}, {"atoms": "Si2–F4", "group": "F", "length_ang": 1.589, "bond_order": 0.66, "charge": -0.56, "hydrogen_bonds_accepted": 0, "angle_from_the_leaving_atom": 112}, {"atoms": "Si2–O10", "group": "OH₂", "length_ang": 3.369, "bond_order": 0, "charge": -0.78, "hydrogen_bonds_accepted": 1, "angle_from_the_leaving_atom": 76}], "other_imaginary_modes_counted_as_real_per_cm": ["18i"]}, {"point": "intermediate 2", "what": "an adduct", "molecules": "SiCH₄OF₄ + 3 H₂O", "free_energy_at_25_C_kJ_per_mol": {"ωB97M-V": 3.2, "PBE0-D3(BJ)": 3.0, "r²SCAN-D4": -3.7, "LC-ωPBE-D3(BJ)": 0.3, "CCSD(T)": 10.0, "ωB97M-V in C-PCM": 8.3}, "energy_without_thermal_terms_by_ωB97M-V_kJ_per_mol": -44.7, "centre": "Si2", "centre's_charge": 1.94, "centre's_neighbours": [{"atoms": "Si2–C5", "group": "CH₂(F), which leaves", "length_ang": 1.888, "bond_order": 0.74, "charge": -0.39}, {"atoms": "Si2–F1", "group": "F", "length_ang": 1.686, "bond_order": 0.52, "charge": -0.65, "hydrogen_bonds_accepted": 0, "angle_from_the_leaving_atom": 96}, {"atoms": "Si2–F3", "group": "F", "length_ang": 1.701, "bond_order": 0.49, "charge": -0.65, "hydrogen_bonds_accepted": 0, "angle_from_the_leaving_atom": 89}, {"atoms": "Si2–F4", "group": "F", "length_ang": 1.639, "bond_order": 0.61, "charge": -0.6, "hydrogen_bonds_accepted": 0, "angle_from_the_leaving_atom": 120}, {"atoms": "Si2–O8", "group": "OH₂", "length_ang": 1.727, "bond_order": 0.57, "charge": -0.73, "hydrogen_bonds_accepted": 0, "angle_from_the_leaving_atom": 123}]}, {"point": "saddle 3", "what": "Between the two ends of its descents, Si2–C5 breaks, H17 moves from O9 to C5 and H19 moves from O8 to O9.", "unstable_mode_per_cm": "1275i", "that_mode_mostly_changes": ["O9–H17", "C5–H17"], "free_energy_at_25_C_kJ_per_mol": {"ωB97M-V": 133.6, "PBE0-D3(BJ)": 129.3, "r²SCAN-D4": 112.9, "LC-ωPBE-D3(BJ)": 131.8, "CCSD(T)": 148.8, "ωB97M-V in C-PCM": 144.4}, "energy_without_thermal_terms_by_ωB97M-V_kJ_per_mol": 89.7, "centre": "Si2", "centre's_charge": 1.98, "centre's_neighbours": [{"atoms": "Si2–C5", "group": "CH₃(F), which leaves", "length_ang": 2.119, "bond_order": 0.38, "charge": -0.34}, {"atoms": "Si2–F1", "group": "F", "length_ang": 1.631, "bond_order": 0.61, "charge": -0.59, "hydrogen_bonds_accepted": 0, "angle_from_the_leaving_atom": 114}, {"atoms": "Si2–F3", "group": "F", "length_ang": 1.658, "bond_order": 0.55, "charge": -0.62, "hydrogen_bonds_accepted": 0, "angle_from_the_leaving_atom": 84}, {"atoms": "Si2–F4", "group": "F", "length_ang": 1.676, "bond_order": 0.52, "charge": -0.63, "hydrogen_bonds_accepted": 0, "angle_from_the_leaving_atom": 81}, {"atoms": "Si2–O8", "group": "OH", "length_ang": 1.632, "bond_order": 0.79, "charge": -0.93, "hydrogen_bonds_accepted": 0, "angle_from_the_leaving_atom": 129}], "other_changing_bonds": [{"atoms": "C5–H17", "length_ang": 1.36, "bond_order": 0.45}, {"atoms": "O9–H17", "length_ang": 1.294, "bond_order": 0.34}]}, "the products' complex"], "barrier_at_25_C_kJ_per_mol": {"ωB97M-V": 133.6, "PBE0-D3(BJ)": 129.3, "r²SCAN-D4": 117.5, "LC-ωPBE-D3(BJ)": 131.8, "CCSD(T)": 148.8, "ωB97M-V in C-PCM": 144.4}}, "other_minima": [{"point": "intermediate 3", "what": "an adduct", "molecules": "SiCH₆O₂F₄ + 2 H₂O", "free_energy_at_25_C_kJ_per_mol": {"ωB97M-V": 8.4, "PBE0-D3(BJ)": 19.1, "r²SCAN-D4": 7.5, "LC-ωPBE-D3(BJ)": 10.6, "CCSD(T)": 18.2, "ωB97M-V in C-PCM": 15.5}, "energy_without_thermal_terms_by_ωB97M-V_kJ_per_mol": -50.0, "centre": "Si2", "centre's_charge": 1.87, "centre's_neighbours": [{"atoms": "Si2–C5", "group": "CH₂(F), which leaves", "length_ang": 1.927, "bond_order": 0.7, "charge": -0.37}, {"atoms": "Si2–F1", "group": "F", "length_ang": 1.674, "bond_order": 0.54, "charge": -0.63, "hydrogen_bonds_accepted": 0, "angle_from_the_leaving_atom": 171}, {"atoms": "Si2–F3", "group": "F", "length_ang": 1.684, "bond_order": 0.52, "charge": -0.64, "hydrogen_bonds_accepted": 0, "angle_from_the_leaving_atom": 91}, {"atoms": "Si2–F4", "group": "F", "length_ang": 1.678, "bond_order": 0.53, "charge": -0.64, "hydrogen_bonds_accepted": 0, "angle_from_the_leaving_atom": 96}, {"atoms": "Si2–O7", "group": "OH₂", "length_ang": 1.894, "bond_order": 0.4, "charge": -0.7, "hydrogen_bonds_accepted": 0, "angle_from_the_leaving_atom": 91}, {"atoms": "Si2–O8", "group": "OH₂", "length_ang": 2.0, "bond_order": 0.34, "charge": -0.7, "hydrogen_bonds_accepted": 0, "angle_from_the_leaving_atom": 87}]}], "net_reaction": {"about": "That bond's reaction with the neutral reagent, between separate molecules in the continuum with no explicit water, each at 1 mol/L but for water, which is pure. Against eight measured equilibria, ωB97M-V's net reactions are 28 kJ/mol (109%) too favourable for the four in which HF replaces a borate's OH, and 6 (47%) off on average for the rest.", "smiles": "FC[Si](F)(F)F + O >> CF + O[Si](F)(F)F", "free_energy_at_25_C_kJ_per_mol": {"ωB97M-V": -121.6, "PBE0-D3(BJ)": -117.1, "r²SCAN-D4": -125.6, "LC-ωPBE-D3(BJ)": -118.1, "CCSD(T)": -125.6, "ωB97M-V in C-PCM": -129.6}, "energy_without_thermal_terms_by_ωB97M-V_kJ_per_mol": -111.0}, "other_saddles_or_held_points": {"about": "These are the structures' own B3LYP-D4 energies, with no thermal terms, above the reactants' complex. None is on the paths above.", "list": [{"between": ["intermediate 3", "intermediate 1"], "is_a_saddle": true, "energy_kJ_per_mol": -3.3, "changing_bonds_ang": ["Si–O 2.97", "O–H 1.07", "O–H 1.40"]}, {"between": ["intermediate 3", "intermediate 2"], "is_a_saddle": true, "energy_kJ_per_mol": 25.1, "changing_bonds_ang": ["Si–O 2.70"]}, {"between": ["the products' complex", "intermediate 3"], "is_a_saddle": true, "energy_kJ_per_mol": 121.4, "changing_bonds_ang": ["Si–C 2.26", "C–H 1.44", "O–H 1.20"]}]}, "starts_in_the_search": 8119, "series": ["SiF₃ bound to an organic group, in which what changes is the group that leaves", "SiF₃–CH₂F with each etchant"], "structures_ang": {"the separate cluster": ["F 0.426 1.762 -0.706", "C 0.438 0.824 0.346", "Si -0.369 -0.744 -0.235", "F 0.369 -1.373 -1.496", "F -0.365 -1.844 0.913", "F -1.881 -0.520 -0.672", "H 1.484 0.644 0.645", "H -0.102 1.252 1.206"], "the reactants' complex": ["F 1.445 0.182 1.387", "Si 1.722 -0.801 0.162", "F 2.344 -2.170 0.701", "F 2.999 -0.115 -0.535", "C 0.417 -0.930 -1.170", "F 0.897 -0.410 -2.394", "O -0.298 -1.832 1.303", "O -0.878 2.411 0.482", "O -2.294 0.126 1.077", "O 0.964 2.493 -1.580", "H 0.135 -1.980 -1.339", "H -0.483 -0.364 -0.893", "H -0.102 -1.957 2.246", "H 0.878 1.690 -2.116", "H -1.538 3.114 0.390", "H -1.401 1.592 0.669", "H -1.646 -0.611 1.151", "H -2.880 -0.131 0.349", "H 0.279 2.405 -0.877", "H -0.563 -2.711 0.987"], "saddle 1": ["F -0.040 3.056 0.882", "Si 0.518 1.564 0.820", "F 1.589 1.306 -0.332", "F -0.601 0.421 0.857", "C 1.446 1.386 2.432", "F 1.992 0.082 2.533", "O -1.278 -2.606 -1.527", "O -0.052 -2.503 0.937", "O -0.467 -0.353 -2.850", "O -0.854 1.861 -1.311", "H 2.277 2.106 2.500", "H 0.782 1.541 3.297", "H -2.237 -2.590 -1.388", "H -0.888 -2.605 -0.619", "H -0.402 -3.099 1.617", "H -0.247 -1.611 1.267", "H -0.749 -1.170 -2.364", "H 0.480 -0.477 -3.018", "H -0.716 1.073 -1.897", "H -0.553 2.618 -1.835"], "intermediate 1": ["F 2.782 -1.300 -0.997", "Si 1.674 -0.653 0.032", "F 0.728 -0.210 -1.328", "F 2.650 -1.146 1.352", "C 1.842 1.130 0.649", "F 0.968 2.076 0.028", "O -1.742 -0.849 -2.318", "O 0.406 -1.641 0.554", "O -1.722 1.668 0.789", "O -2.013 -0.821 0.238", "H 1.630 1.179 1.727", "H 2.867 1.502 0.491", "H -0.802 -0.593 -2.206", "H -2.154 -0.120 -2.808", "H 0.584 -2.122 1.377", "H -1.945 0.173 0.500", "H -1.797 1.880 1.733", "H -0.800 1.888 0.546", "H -2.072 -0.833 -0.784", "H -1.084 -1.206 0.426"], "saddle 2": ["F -1.479 -0.331 -0.664", "Si -0.649 1.036 -1.158", "F -1.946 1.619 -1.954", "F 0.389 2.091 -1.902", "C 0.376 -0.431 -2.309", "F 1.462 -0.062 -3.107", "O -0.376 1.641 0.335", "O 1.807 -0.558 -0.143", "O 0.585 -1.607 1.893", "O -1.329 0.278 2.525", "H -0.540 -0.255 -2.908", "H 0.380 -1.526 -2.180", "H 1.151 -1.773 2.663", "H -0.774 1.159 1.098", "H 1.359 -0.952 0.681", "H 0.928 -0.337 -1.080", "H 2.248 0.261 0.139", "H -0.103 -0.971 2.203", "H -2.250 -0.027 2.499", "H -1.238 0.745 3.371"], "the products' complex": ["F 0.709 3.286 -1.303", "Si 0.992 1.856 -0.495", "F 2.460 2.345 0.001", "F 0.977 1.019 -1.891", "C -2.094 -0.886 -0.694", "F -1.561 -2.170 -0.972", "O -0.306 2.069 0.482", "O 1.386 0.188 0.314", "O -0.194 0.051 2.444", "O 1.252 -2.055 -0.992", "H -1.681 -0.183 -1.429", "H -3.187 -0.954 -0.782", "H -0.476 1.415 1.189", "H -1.795 -0.610 0.324", "H 1.345 -0.659 -0.245", "H 0.928 -0.003 1.177", "H -0.787 -0.713 2.526", "H 0.125 0.239 3.342", "H 0.297 -2.223 -1.105", "H 1.610 -2.011 -1.892"], "held point 1": ["F -1.458 2.190 -2.981", "Si -0.634 1.752 -1.688", "F 0.837 1.452 -2.211", "F -0.576 3.026 -0.741", "C -1.438 0.303 -0.850", "F -1.430 -0.798 -1.732", "O 0.014 -2.553 0.923", "O -0.218 -0.384 2.606", "O 1.920 -1.209 -0.530", "O 1.395 1.065 0.912", "H -0.908 0.019 0.069", "H -2.485 0.537 -0.596", "H -0.775 -2.697 0.379", "H 0.674 -2.137 0.313", "H -0.232 -1.197 2.041", "H -1.135 -0.070 2.620", "H 1.698 -1.043 -1.458", "H 1.799 -0.339 -0.075", "H 0.818 0.636 1.592", "H 2.135 1.445 1.407"], "intermediate 2": ["F -1.077 1.580 1.764", "Si 0.346 1.814 0.890", "F 1.788 1.868 -0.011", "F 1.193 2.017 2.278", "C -0.271 3.320 -0.068", "F -1.541 3.811 0.321", "O -0.303 -3.256 -0.994", "O 0.159 0.197 0.315", "O 1.529 -1.201 -1.279", "O -1.685 -1.495 0.631", "H -0.332 3.077 -1.141", "H 0.444 4.152 0.040", "H -0.754 -3.539 -1.807", "H 0.015 -4.078 -0.587", "H -0.638 -0.430 0.532", "H -1.773 -1.841 1.533", "H 2.403 -1.459 -0.944", "H 0.977 -2.019 -1.243", "H -1.286 -2.227 0.100", "H 0.806 -0.292 -0.331"], "saddle 3": ["F -3.199 0.104 -0.908", "Si -1.765 0.417 -0.196", "F -2.437 1.547 0.813", "F -1.087 -0.976 -0.837", "C -1.452 -0.666 1.597", "F -1.735 -0.070 2.829", "O 2.402 -0.902 -0.399", "O -0.784 1.483 -0.948", "O 0.911 0.400 1.368", "O 1.196 0.493 -2.505", "H -2.398 -1.107 1.223", "H -0.825 -1.558 1.767", "H 3.361 -0.834 -0.261", "H 1.793 1.179 -2.842", "H -0.087 1.120 -1.554", "H 2.213 -1.855 -0.415", "H -0.304 -0.027 1.246", "H 1.498 -0.089 0.716", "H 0.976 1.344 1.145", "H 1.722 -0.004 -1.840"], "intermediate 3": ["F -1.014 1.457 0.433", "Si 0.323 1.295 -0.562", "F 1.214 2.410 0.331", "F -0.272 2.415 -1.660", "C 1.887 0.819 -1.582", "F 1.704 -0.337 -2.424", "O -0.672 -0.084 -1.397", "O 0.869 -0.124 0.738", "O -0.970 -0.993 2.473", "O -2.266 -1.487 0.070", "H 2.747 0.582 -0.939", "H 2.175 1.636 -2.260", "H -0.118 -0.667 -1.948", "H -1.299 -0.663 -0.836", "H 0.209 -0.391 1.438", "H 1.711 0.049 1.190", "H -0.694 -1.723 3.051", "H -1.394 -0.344 3.057", "H -2.256 -2.432 -0.148", "H -1.885 -1.420 0.976"]}, "run_times": ["search by a learned potential (OrbMol-v2) plus a model of solvation, 3 runs (12 to 20 atoms): 147 to 898 s each on 16 vCPUs (AMD EPYC).", "convergence of saddles, with the descents to their ends, by B3LYP-D4 in C-PCM water, in PySCF, 7 runs (20 atoms): 265 to 631 s each on 8 vCPUs (AMD EPYC, Intel Xeon).", "relaxation of the lowest candidates by B3LYP-D4 in C-PCM water, in PySCF, 6 runs (20 atoms): 90 to 513 s each on 8 vCPUs (AMD EPYC, Intel Xeon).", "vibrations by B3LYP-D4 in C-PCM water, in PySCF, 10 runs (20 atoms): 271 to 390 s each on 16 vCPUs (AMD EPYC).", "def2-TZVPD single points in PySCF, in four functionals in SMD water, and in ωB97M-V also in C-PCM and a vacuum, 16 runs (3 to 20 atoms): 18 to 612 s each on 4 vCPUs (AMD EPYC, Intel Xeon).", "search by a learned potential (OrbMol-v2) plus a model of solvation, 4 runs (3 to 8 atoms): 10 to 93 s each on 4 vCPUs (AMD EPYC).", "relaxation of the lowest candidates by B3LYP-D4 in C-PCM water, in PySCF, 5 runs (3 to 12 atoms): 16 to 133 s each on 4 vCPUs (AMD EPYC, Intel Xeon).", "vibrations by B3LYP-D4 in C-PCM water, in PySCF, 5 runs (3 to 12 atoms): 7 to 235 s each on 4 vCPUs (AMD EPYC, Intel Xeon)."]}